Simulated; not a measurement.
{"what": "the P 2p, Si 2p and O 1s XPS lines at a defect", "defect": "a dangling bond on C, backed by three Si", "passivant": "P in place of the C", "place": "1.0 Å into the 4H-SiC from interface 2, the C face, (000-1), of 4H-SiC under SiO₂", "stack": "SiO₂ on the polar faces of 4H-SiC", "series": ["XPS lines: one dangling bond's passivants (at H185, a dangling bond on C, backed by three Si) in a stack of SiO₂ on the polar faces of 4H-SiC, by the passivant"], "model": "The clean cell has 282 atoms and is 11.1 × 11.1 Å in the plane. It repeats 15 Å of 4H-SiC and 11 Å of amorphous SiO₂, with no vacuum. In the plane the 4H-SiC has r²SCAN's lattice constant (a = 3.078 Å). The film is one small, fully bonded network of about 2.2 g/cm³, which stands in for the glass. Interface 1 has 11 Si–O bonds to the film, with one C adatom on three Si. Interface 2 has eight C–Si and three C–O bonds to the film. The cell is one of 48 networks that were annealed by switching bonds under a model of springs, with eight H atoms on chosen sorts of site. The learned potential PET-MAD relaxed the lowest, and r²SCAN chose among eight for a low energy, a clean gap, a small field in the channel and a usual density. The cell was aged until 47 anneals and pushes with PET-MAD proposed nothing that r²SCAN put 0.01 eV lower. r²SCAN then relaxed its atoms and its period. A real interface has many local structures, and this is only one.", "method": "XPS binding energies by ΔSCF in VASP 6.6.1, with plane waves to 420 eV and PAW potentials, in the screened hybrid HSE06, the meta-GGA r²SCAN and the GGA PBEsol, each self-consistent. A binding energy is the total energy with one core electron taken from one atom, less the ground state's, with the atoms held. The valence electrons relax about the hole. The hole is spherical and has no spin, and the other core electrons are frozen, so there are no multiplets, spin–orbit splittings, satellites or widths. The structures were relaxed beforehand in our DFT code's HSE06. The runs have the one k-point (¼, ¼, ¼). The electron leaves the cell, and the hole's periodic images are removed by this study's own solution of Komsa and Pasquarello's model, with the layers' calculated optical permittivities. That leaves a lone hole at its nearest interface, with the thick layer on each side going on for ever, and with any layer of under 8.5 Å between them as it is. No layer has free carriers. The defect has the lowest form that a search found near its site, from starts that were built by rule or proposed by learned potentials. It's named as it was built, and its bonds show what it became. Only a few of the added and near atoms have a hole. Most near ones were picked for a bond to an added atom or for the largest change of their potential in our DFT code, so they aren't typical. Each charge has the spin that a search for lower electronic states found in our DFT code, and keeps it with the hole. Of the charges that stayed at the defect, those given are up to three that HSE06 has lowest as the Fermi level crosses the gap of 4H-SiC, with the one at its top, and the neutral one of a bare O vacancy. None under −4 was tried, and those over +4 only for some impurities and added protons. The defect's own images are removed by that model too, with static permittivities, and its cell is lined up with the clean stack at the far atoms. The PAW files are C, H, O, P_GW and Si_GW. VASP's warning from BRMIX comes once, as a charged cell's run starts from neutral atoms' densities, and is harmless there. Where mixing didn't settle, a run went on by direct minimisation, and any error from FEXCP is that first try's.", "known_errors": "Against measurements, this study's HSE06 values (r²SCAN's at metals) were off on average by 0.32 eV (28.4%) in 55 shifts of atoms at interfaces or defects (with the right sign in 50 of the 51 of 0.3 eV or more), 0.33 eV (12.1%) in 16 shifts between layers (with the right sign in 16 of the 16 of 0.3 eV or more) and 0.42 eV (42% of a typical shift of 1 eV) in 38 lines counted from another element's or from a metal's Fermi level. Our marks are 25% with nine right signs in ten for each of the first two groups, and 0.5 eV for the third. By those, the first misses. Without GeO₂'s values, whose miss led us to change Ge's PAW file, the first group was 0.29 eV (26.6%) off, and the first misses. 49 more measured values have no calculated one. A measured peak's assignment to a bonding is itself often inferred, and some were measured on another shell, as Ga's and Ge's 3d. Of the shifts in the first two groups, Si's 36 were 0.20 eV (10.8%) off; O's 12 were 0.50 eV (32.1%) off. As a test of the frozen core, HSE06's shifts between gas molecules were set against all-electron ΔSCF in PySCF: P 2p was, on average over 2 shifts, 0.44 eV (8%) too large; Si 2p was, on average over 5 shifts, 0.26 eV (12%) too large; O 1s was, on average over 15 shifts, 0.02 eV (1%) off. In r²SCAN, a cell of twice the area moved six shifts in three clean stacks by up to 0.04 eV (4% of a shift of 1 eV), and a 4 × 4 mesh of k-points by up to 0.01. A shift between two layers includes this model's interface dipole. Its error can only be judged from the band offsets, which have the functional's own error too. In our DFT code's HSE06 its barrier for holes from 4H-SiC into amorphous SiO₂, at its (0001) face, is 0.64 eV (23%) under the median of 4 laboratories' measurements, which span 1.1 eV. Over this study's defects the size checks average 0.02, 0.03 and 0.07 eV at charges 0, ±1 and ±2 (about 9, 3 and 6% of the initial-state changes), though far-reaching forms have none. At ±3 and ±4, where few have one, the correction for the defect's images averages 0.4 eV (25%). No higher charge has one, so those are the least sure. ", "conventions": "A shift is positive where the binding energy is higher, and counts from a layer's mean line in the clean stack: Si 2p from that of the 4H-SiC and O 1s from that of the amorphous SiO₂. A mean line is that of the layer's regular inner atoms, with their mean initial state and the mean screening of up to three of them. A shift's initial-state part is that of the core's Kohn–Sham level in the ground state, and its final-state part is the rest, which comes from how the hole is screened. Each binding energy is calculated as a difference from the same line in a gas, and put on an absolute scale by the measured P 2p₃/₂ at 136.87 eV in PH₃ (as given in Perry, J. Am. Chem. Soc., 97, 4899, 1975, on an old scale that is probably about 0.2 eV low), Si 2p at 107.3 eV in SiH₄ (as given in Ozaki, arXiv:1607.05544, 2016) and O 1s at 539.9 eV in H₂O (as given in Huang, J. Chem. Theory Comput., 20, 7990, 2024). A shift uses no measured value. The valence edge of 4H-SiC is its bulk's, at the layer's middle in the clean stack, in each functional's own bands, and a crystal's includes spin–orbit coupling. Its distance from this cell's last filled level is our DFT code's, with r²SCAN's for PBEsol. A measurement from the Fermi level is higher by that level's height over the edge. An IAO charge is an atom's charge in our DFT code's intrinsic atomic orbitals, in HSE06, without the hole. Atoms keep their numbers in the clean stack. A depth counts from the plane that divides two layers, which an interface's own atoms can lie on either side of. Interface 1 is the Si face, (0001), of 4H-SiC under SiO₂. Interface 2 is the C face, (000-1), of 4H-SiC under SiO₂. Added atoms follow the last. A change is an atom's binding energy with the defect, less its own in the clean stack. Places in Å count from the defect's centre, with z across the layers.", "mean_lines_of_the_clean_stack": [{"line": "Si 2p", "layer": "4H-SiC", "inner_atoms": 60, "of_which_a_hole_counts_in_the_mean": 1, "shift_eV": "the zero", "Si 2p binding energy from the valence edge of 4H-SiC, eV": {"HSE06": 99.22, "r²SCAN": 99.57, "PBEsol": 99.78}, "standard_deviation_of_their_initial_state_shifts_in_PBEsol_eV": 0.14, "slope_of_the_layer's_initial_state_shifts_along_z_in_PBEsol_eV_per_nm": -0.16, "part of the line that is screening by the other layers, in the continuum model, eV": 0.04}, {"line": "Si 2p", "layer": "amorphous SiO₂", "inner_atoms": 13, "of_which_a_hole_counts_in_the_mean": 3, "shift_eV": {"HSE06": 2.51, "r²SCAN": 2.57, "PBEsol": 2.38}, "Si 2p binding energy from the valence edge of 4H-SiC, eV": {"HSE06": 101.73, "r²SCAN": 102.15, "PBEsol": 102.16}, "standard_deviation_of_their_initial_state_shifts_in_PBEsol_eV": 0.21, "slope_of_the_layer's_initial_state_shifts_along_z_in_PBEsol_eV_per_nm": 0.25, "part of the line that is screening by the other layers, in the continuum model, eV": -0.19}, {"line": "O 1s", "layer": "amorphous SiO₂", "inner_atoms": 29, "of_which_a_hole_counts_in_the_mean": 3, "shift_eV": "the zero", "O 1s binding energy from the valence edge of 4H-SiC, eV": {"HSE06": 530.75, "r²SCAN": 531.24, "PBEsol": 531.48}, "standard_deviation_of_their_initial_state_shifts_in_PBEsol_eV": 0.14, "slope_of_the_layer's_initial_state_shifts_along_z_in_PBEsol_eV_per_nm": 0.25, "part of the line that is screening by the other layers, in the continuum model, eV": -0.17}], "the_same_atoms_in_the_clean_stack": [{"atom": "Si30", "place": "1.4 Å into the 4H-SiC from interface 2", "bonds_angstrom": {"C1": 1.862, "C4": 1.865, "C45": 1.88, "C15": 1.896}, "iao_charge": 1.08, "Si 2p shift, eV": {"HSE06": 0.06, "r²SCAN": 0.05, "PBEsol": 0.05}, "parts_of_PBEsol's_shift_eV": {"initial_state": -0.09, "final_state": 0.14}}, {"atom": "O273", "place": "1.9 Å into the amorphous SiO₂ from interface 2", "bonds_angstrom": {"Si209": 1.616, "Si208": 1.623}, "bond_angles_degrees": [154], "iao_charge": -0.91, "O 1s shift, eV": {"HSE06": -0.21, "r²SCAN": -0.2, "PBEsol": -0.2}, "parts_of_PBEsol's_shift_eV": {"initial_state": 0.19, "final_state": -0.39}}], "with_the_defect": [{"charge": "0", "net_spin_moment_mu_B": 0, "Fermi levels at which our DFT code's HSE06 has it lowest of the charges that stayed at the defect, in eV over the valence edge of 4H-SiC where that layer comes nearest, in a gap of 3.13 eV": [0.0, 3.13], "place": "0.3 Å into the 4H-SiC from interface 2", "new_bonds_angstrom": {"Si18–P283": 2.17, "Si21–P283": 2.19, "Si30–P283": 2.18}, "atoms_with_a_hole": [{"atom": "P283", "which": "added", "place": "0.3 Å into the 4H-SiC from interface 2", "bonds_angstrom": {"Si18": 2.174, "Si30": 2.184, "Si21": 2.185}, "bond_angles_degrees": [95, 96, 96], "iao_charge": -0.31, "P 2p₃/₂ binding energy from the valence edge of 4H-SiC, eV": {"HSE06": 126.89, "r²SCAN": 127.24, "PBEsol": 127.61}}, {"atom": "Si30", "which": "bonded to the added P", "place": "1.4 Å into the 4H-SiC from interface 2", "bonds_angstrom": {"C1": 1.853, "C45": 1.879, "C15": 1.881, "P283": 2.184}, "iao_charge": 0.9, "Si 2p shift, eV": {"HSE06": -0.06, "r²SCAN": -0.08, "PBEsol": -0.06}, "parts_of_PBEsol's_shift_eV": {"initial_state": -0.07, "final_state": 0.01}, "change_eV": {"HSE06": -0.11, "r²SCAN": -0.13, "PBEsol": -0.11}, "parts_of_PBEsol's_change_eV": {"initial_state": 0.02, "final_state": -0.13}}, {"atom": "O273", "which": "3.1 Å from the defect's centre", "place": "2.0 Å into the amorphous SiO₂ from interface 2", "bonds_angstrom": {"Si209": 1.61, "Si208": 1.621}, "bond_angles_degrees": [156], "iao_charge": -0.91, "O 1s shift, eV": {"HSE06": -0.4, "r²SCAN": -0.39, "PBEsol": -0.37}, "parts_of_PBEsol's_shift_eV": {"initial_state": 0.07, "final_state": -0.44}, "change_eV": {"HSE06": -0.19, "r²SCAN": -0.19, "PBEsol": -0.18}, "parts_of_PBEsol's_change_eV": {"initial_state": -0.13, "final_state": -0.05}}], "near_atoms_angstrom": {"P283": [0.0, 0.0, 0.0], "Si18": [-0.42, -1.78, 1.18], "Si30": [-1.36, 1.3, 1.11], "Si21": [1.82, 0.58, 1.07], "O282": [-1.81, 1.58, -1.93], "O271": [-1.99, -2.21, -0.88], "O273": [1.87, -1.02, -2.27], "C14": [-2.12, -2.22, 0.55], "C8": [3.04, -0.65, 0.36], "C1": [-0.86, 2.98, 0.51], "C3": [0.81, -3.01, 0.47], "O251": [0.63, 2.43, -1.92], "C15": [-3.04, 0.79, 0.44], "Si198": [-0.84, 2.78, -1.36], "C11": [2.16, 2.33, 0.5], "O256": [0.52, -3.21, -0.94], "Si209": [3.1, -0.32, -1.5]}, "PBEsol's initial-state changes of the near atoms' lines, with no hole, eV": {"Si18 2p": 0.01, "Si30 2p": 0.02, "Si21 2p": 0.01, "O282 1s": -0.07, "O271 1s": -0.06, "O273 1s": -0.13, "C14 1s": -0.03, "C8 1s": -0.02, "C1 1s": -0.01, "C3 1s": -0.03, "O251 1s": -0.05, "C15 1s": -0.02, "Si198 2p": -0.05, "C11 1s": -0.04, "O256 1s": 0.01, "Si209 2p": -0.03}}], "agreement_of_the_functionals_on_the_changes": {"margin": 0.1, "all methods": {"on_each_atom's_sign": {"agree": 2, "disagree": 0}, "on_each_pair's_order": {"agree": 0, "disagree": 0, "too_close_to_tell": 1}}, "r²SCAN against HSE06": {"on_each_atom's_sign": {"agree": 2, "disagree": 0}, "on_each_pair's_order": {"agree": 0, "disagree": 0, "too_close_to_tell": 1}, "mean_difference": -0.01, "mean_absolute_difference_as_percent_of_the_mean_size": 6.7, "mean_absolute_difference_in_changes_between_atoms_as_percent_of_their_mean_size": null}, "PBEsol against HSE06": {"on_each_atom's_sign": {"agree": 2, "disagree": 0}, "on_each_pair's_order": {"agree": 0, "disagree": 0, "too_close_to_tell": 1}, "mean_difference": 0.005, "mean_absolute_difference_as_percent_of_the_mean_size": 3.3, "mean_absolute_difference_in_changes_between_atoms_as_percent_of_their_mean_size": null}}, "median minutes for one hole on 32 CPUs, with each functional starting from the last one's orbitals": {"PBEsol": 3.1, "r²SCAN": 4.2, "HSE06": 19.6}, "run_times": ["single points of the ground state in VASP, in PBEsol, then r²SCAN, then HSE06, 2 runs (281 to 282 atoms): 1,246 to 1,675 s each on 32 vCPUs (AMD EPYC, Intel Xeon).", "single points with a core hole in VASP, in PBEsol, then r²SCAN, then HSE06, 12 runs (281 to 282 atoms): 1,080 to 1,884 s each on 32 vCPUs (AMD EPYC, Intel Xeon)."]}